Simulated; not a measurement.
{"formula": "Rb4K3O2I3", "space_group": "Immm", "property": "orbital make-up of the electronic states", "method": {"name": "r²SCAN+rVV10, with Löwdin's projections of the states", "program": "our DFT code", "known_error": "In our tests on 61 crystals, our DFT code and VASP agreed within 0.05 eV on a centre and 1 point on a share nine times in ten, but another choice of orbitals often changes a share by 10 to 60% of itself, and typically moves a centre by 0.1 eV, or by 0.3 for an early metal's d and 0.7 for a metal's p."}, "notes": ["Our DFT code projects the states on free atoms' orbitals, made orthogonal by Löwdin's method, and our own script averages over energy, so counts and shares are approximate.", "A shell's centre is the mean energy of the middle 80% of its filled states, over all its element's atoms, and its marks are the means around their 10% and 90% points. Its count includes its share of the bonds, so a formally empty shell has one too.", "What a shell has below the lowest energy that is counted, as in the 2s bands of N, O and F, is left out, so its count can be short.", "Energies are from the valence-band top, and states are counted down to −12 eV, or −17 for Rb 4p and K 3p. A shell may have gaps between its marks, so its centre is a mean and needn't be a level. Weight in a distant band can pull a mark far out, and the centre too.", "The shares of the highest filled and the lowest empty state are means over any states that are degenerate with them. Those within 0.3 eV can differ, since a flatter band nearby can outweigh that state.", "These states are calculated without spin–orbit coupling, which would split I 5p and Rb 4p.", "The remaining notes are on the crystal's structure and ground state.", "The gap in r²SCAN+rVV10 is typically 20 to 30% too narrow, by our tests."], "caution": "Some of these results are doubtful; see the notes after them.", "values": {"filled_shells": {"Rb 4p": {"electrons_per_atom": 6.0, "centre_eV": -11.79, "lower_mark_eV": -12.2, "upper_mark_eV": -11.1}, "K 3p": {"electrons_per_atom": 6.0, "centre_eV": -14.32, "lower_mark_eV": -14.6, "upper_mark_eV": -13.8}, "O 2p": {"electrons_per_atom": 5.4, "centre_eV": -0.6, "lower_mark_eV": -0.9, "upper_mark_eV": -0.2}, "I 5p": {"electrons_per_atom": 5.7, "centre_eV": -3.82, "lower_mark_eV": -4.1, "upper_mark_eV": -3.6}}, "shares_within_0.3_eV_of_the_valence_band_top_percent": {"O 2p": 92, "the rest": 8}, "shares_within_0.3_eV_of_the_conduction_band_bottom_percent": {"I 5p": 2, "O 2p": 1, "the rest": 97}, "shares_of_the_highest_filled_state_percent": {"O 2p": 94, "the rest": 6}, "shares_of_the_lowest_empty_state_percent": {"the rest": 100}}, "structure": {"cell": {"a": 5.275, "b": 5.501, "c": 28.587}, "sites": [["Rb", "4i", 0, 0, 0.1862], ["Rb", "4j", 0.5, 0, 0.408], ["K", "2a", 0, 0, 0], ["K", "4j", 0.5, 0, 0.0923], ["O", "4i", 0, 0, 0.0925], ["I", "2c", 0.5, 0.5, 0], ["I", "4i", 0, 0, 0.3169]], "relaxed_in": "r²SCAN+rVV10", "starting_structure": "a calculated one from the Alexandria database"}, "ground_state": {"method": "r²SCAN+rVV10", "program": "our DFT code", "energy_above_hull_meV_per_atom": 9, "magnetic_order": "none"}, "notes_on_the_results": {"notes": ["The highest energy at which Rb 4p holds most of the states is −10.89 eV, and the next band begins 6.55 eV above that. The highest energy at which K 3p holds most of the states is −13.59 eV, and the next band begins 1.30 eV above that.", "The rest of the states lies in shells that aren't named, such as most elements' outer s, or in no orbital, as between the atoms. At the conduction-band bottom it is so large that the named shells are a poor description. Most metals' empty p shells aren't projected on, so their neighbours' counts and shares take in part of that weight."]}, "run_times": {"this_property": ["Our DFT code, r²SCAN+rVV10 single point with density of states (12 atoms, 5×5×5 k-mesh, 11×11×11 k-mesh for the density of states): 25 s on 16 vCPUs (AMD EPYC)."]}}